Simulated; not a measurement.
{"formula": "CdZn4Te4Se", "space_group": "Imm2", "property": "point defect", "of": {"defect": "Yb on Cd's site"}, "method": {"name": "r²SCAN+rVV10 supercell at one k-point, searched from several starting structures in PBEsol, corrected for its size, and set against HSE06's band edges", "program": "VASP 6.6.1, with our DFT code for the band edges and the permittivity, and pydefect 0.10.1 for the correction", "known_error": "Levels of a 4f shell weren't checked against measurement, but in r²SCAN Eu's lay 1.1 and 2.9 eV nearer the valence band, in two crystals, than an empirical model of spectra puts them; formation energies were 0.5 eV off for Schottky and Frenkel pairs, nearly all in halides, and a like calculation of neutral oxygen vacancies was 0.8 eV off."}, "notes": ["Charges from +2 to −2 were calculated, in a supercell of 50 atoms whose images lie 10.5 Å apart. There, at one mean-value k-point, away from Γ, VASP relaxed 15 defect structures with PBEsol, and then, with r²SCAN+rVV10, the best at each charge that the defect held. A relaxation stops, often at its first step in the second functional, once it is predicted to gain under 4 meV more in the first or 8 meV in the second, and that gain is counted. One that runs out of steps may have up to 50 meV left. The size correction (after Kumagai and Oba) uses a static permittivity of 10.3.", "An electron that might trap itself beside it wasn't sought. Only the nearest neighbours are listed, so longer bonds may be left out.", "The remaining notes are on the crystal's structure and ground state.", "The gap in r²SCAN+rVV10 is typically 20 to 30% too narrow, by our tests.", "With spin–orbit coupling a gap in r²SCAN+rVV10 is usually too narrow, so it needn't be nearer the real one than the gap without."], "caution": "Some of these results are doubtful; see the notes after them.", "structure": {"cell": {"a": 4.304, "b": 21.417, "c": 6.097}, "sites": [["Cd", "2a", 0, 0, 0], ["Zn", "4d", 0, 0.2029, 0.0334], ["Zn", "4d", 0, 0.4032, 0.0313], ["Te", "4d", 0, 0.1029, 0.2845], ["Te", "4d", 0, 0.3027, 0.2844], ["Se", "2b", 0, 0.5, 0.2459]], "relaxed_in": "r²SCAN+rVV10", "starting_structure": "a calculated one, made by putting other elements into a structure from the Materials Project or the Crystallography Open Database and relaxing it with the learned potential PET-OMat"}, "values": {"stable_charges": null, "transition_levels": null, "formation_energy_with_fermi_level_at_valence_band_top_eV": null, "formation_energy_with_fermi_level_in_mid_gap_eV": null}, "ground_state": {"method": "r²SCAN+rVV10", "program": "our DFT code", "energy_above_hull_meV_per_atom": 13, "magnetic_order": "none"}, "notes_on_the_results": {"notes": ["The band edges are HSE06's, by our DFT code, 2.0 eV apart. Aligned by the mean electrostatic potential, HSE06's valence-band top lies 0.26 eV below r²SCAN+rVV10's, and its conduction-band bottom 0.22 eV above r²SCAN+rVV10's, whose gap is 1.55 eV with the supercell's settings. These values leave out spin–orbit coupling, which narrows the ground state's gap by 0.23 eV. Unless it is said below, a deep level stays put while those edges move, so its depth changes by that edge's shift.", "The defect's levels aren't settled, since at a charge of +2 a run didn't finish or didn't settle.", "The study goes on without counting those runs of the defect, so none of the numbers below is settled. That leaves no calculated state at a charge of +2, though one there may be stable. It may lie far lower, so any formation energy below may be far too high, and any charge beyond those that were calculated is a guess. As the Fermi level rises through the gap, the defect's charge goes from +1 to 0. (+1/0) lies 1.85 eV above the valence-band top and 0.18 eV below the conduction-band bottom: its hole traps itself on a single Yb (one with 2 Se and 2 Te neighbours). That comes from the closed shell's own orbital, counted from the band edge, which avoids the self-interaction that spreads such a carrier. This level moves with that edge, so HSE06's shift is no part of its depth.", "At a charge of 0, it has 2 Se at 2.75 Å and 2 Te at 2.96 Å, where Cd had 2 Se at 2.65 Å and 2 Te at 2.81 Å. At a charge of +1 the defect has the trapped hole. 100% of its orbital is on one Yb. The Yb's 2 bonds to Se, of 2.75 Å, lengthen by 0.01 Å, and its 2 bonds to Te, of 2.96 Å, lengthen by between 0.02 and 0.05 Å.", "Formation energy, not settled: 0.43 eV with the Fermi level in mid-gap (−0.59 eV at the valence-band top and 1.26 eV at the conduction-band bottom), under the conditions of growth that favour the defect most, with chemical potentials, counted from the elements at 0 K, of −2.97 eV for Yb and 0.00 eV for Cd, in equilibrium with solid CdTe from the Materials Project, solid ZnSe from the Materials Project, solid ZnTe from the Materials Project and solid YbSe from the Materials Project. Where the energy is below zero, the defect would form until it had moved the Fermi level. These energies put the crystal 13 meV per atom above its competing phases of other formulas, which is within the functional's error, so it is taken as level with them, which narrows the chemical potentials' range or fixes them.", "At a charge of +1 the defect can capture an electron from the conduction-band bottom, which frees 0.18 eV. Its luminescence isn't settled, since its levels aren't, so these numbers are only for information. The atoms then move, by 1.5 amu^½ Å in mass-weighted distance, and give 0.13 eV to phonons, so the emission peaks at 0.05 eV. Of that relaxation, 0.10 eV is the correction for the cell's size, mostly for the ions' polarisation beyond it. The motion and its forces are only those within the cell. They relax too little within the cell for the phonons' energy to be told from noise, but by a classical estimate the band is 0.19 eV wide at half its height at 300 K. As it came, that energy is 19 meV, for a Huang–Rhys factor of 7.0, which is only for information. The two states' parabolas cross 0.00 eV up, which is the classical barrier to capture without light. Any error in HSE06's gap passes into these energies.", "At a charge of +2 at least one starting structure didn't settle, or rearranged the whole cell, and is left out. Where Yb has a partly filled d or f shell, its levels are less sure, since r²SCAN misplaces such a shell. Spin–orbit coupling is left out, though it is strong in the f shell of Yb."]}, "run_times": {"this_property": ["Our DFT code, r²SCAN single point, 2 runs (10 atoms): 8 s (36 k-points) and 19 s (200 k-points) on 4 vCPUs (AMD EPYC 9R45).", "Our DFT code, r²SCAN single point with band energies, 2 runs (10 atoms, 36 k-points): 14 s (bands at 4 k-points) and 42 s (bands at 60 k-points) on 4 vCPUs (Intel Xeon).", "Our DFT code, HSE06 single point (10 atoms, 48 k-points): 87 s on 16 vCPUs (AMD EPYC).", "Our DFT code, r²SCAN single point with band energies (10 atoms, 100 k-points, bands at 4 k-points): 13 s on 4 vCPUs (AMD EPYC).", "Our DFT code, r²SCAN DFPT Γ-point phonons, permittivity and Born charges with their ground state (10 atoms, 64 k-points, 432-point k-mesh for the density and further k-points of its own for the field's response): 2.0 min on 16 vCPUs (AMD EPYC).", "pydefect, finite-size charge corrections, 17 runs: 2 to 3 s each on 4 vCPUs, summing to 39 s.", "Its runs, timed or not, include those on the perfect crystal, and any on an element, but not those behind its hull of competing phases."]}}